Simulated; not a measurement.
{"formula": "Ti2PdPtSn2", "space_group": "Pm", "property": "effective masses", "method": {"name": "r²SCAN without spin–orbit coupling or phonons, as the bare bands' conductivity masses, averaged over each edge's carriers at 300 K", "program": "The DFT code and BoltzTraP2 26.3.1", "known_error": "In our tests against HSE06 with spin–orbit coupling, r²SCAN's mean masses were 8% off for the electrons of 12 semiconductors and 13% off for the holes of nine, which were mostly too light."}, "notes": ["A carrier's mass is the harmonic mean over directions.", "The distance to the next band is the least at one k-point, among the states within 0.1 eV of the edge.", "Spin–orbit coupling on its heavy atoms can change the masses markedly.", "Spin–orbit coupling splits a degenerate valence top, and can make the holes' density-of-states mass lighter.", "Coordinates of k are in the reciprocal axes of the conventional cell.", "The remaining notes are on the crystal's structure and ground state.", "In an intermetallic compound, boride, carbide or silicide of a transition metal, the gap in r²SCAN can be too wide as well as too narrow."], "structure": {"cell": {"a": 7.569, "b": 4.37, "c": 14.491, "beta": 100.01}, "sites": [["Ti", "1a", 0, 0, 0], ["Ti", "1a", 0.2484, 0, 0.75], ["Ti", "1a", 0.4976, 0, 0.4989], ["Ti", "1a", 0.7495, 0, 0.2496], ["Ti", "1b", 0.0032, 0.5, 0.5011], ["Ti", "1b", 0.2516, 0.5, 0.2509], ["Ti", "1b", 0.501, 0.5, 1.0001], ["Ti", "1b", 0.7529, 0.5, 0.7509], ["Pd", "1a", 0.0631, 0, 0.1878], ["Pd", "1a", 0.5629, 0, 0.6876], ["Pd", "1a", 0.8129, 0, 0.4376], ["Pd", "1b", 0.5629, 0.5, 0.1877], ["Pt", "1a", 0.3131, 0, 0.9378], ["Pt", "1b", 0.063, 0.5, 0.6878], ["Pt", "1b", 0.3127, 0.5, 0.4375], ["Pt", "1b", 0.8132, 0.5, 0.9379], ["Sn", "1a", 0.1218, 0, 0.374], ["Sn", "1a", 0.3757, 0, 0.1266], ["Sn", "1a", 0.6248, 0, 0.8738], ["Sn", "1a", 0.8719, 0, 0.6238], ["Sn", "1b", 0.1261, 0.5, 0.8756], ["Sn", "1b", 0.3791, 0.5, 0.6262], ["Sn", "1b", 0.6285, 0.5, 0.3749], ["Sn", "1b", 0.8763, 0.5, 0.1268]], "relaxed_in": "r²SCAN", "starting_structure": "a calculated one from the Open Quantum Materials Database"}, "values": {"electron_mass_mₑ": 1.3, "electron_masses_by_direction_mₑ": {"at 4° from the normal to the bc plane": 1.1, "along b": 1.4, "at 4° from c": 1.6}, "electron_density_of_states_mass_mₑ": 1.4, "effective_density_of_conduction_states_at_300_K_per_cm3": 4e+19, "conduction_bottom_at": "zone-boundary point k = (0.5, 0.5, −0.5)", "distance_to_the_next_conduction_band_eV": 0.1, "hole_mass_mₑ": 1.4, "hole_masses_by_direction_mₑ": {"along b": 1.3, "along a": 1.3, "normal to the ab plane": 1.6}, "hole_density_of_states_mass_mₑ": 4.0, "effective_density_of_valence_states_at_300_K_per_cm3": 2e+20, "valence_top_at": "Γ", "distance_to_the_next_valence_band_eV": 0.0}, "ground_state": {"method": "r²SCAN", "program": "dft", "energy_above_hull_meV_per_atom": 1, "magnetic_order": "none"}, "notes_on_the_results": {"notes": ["Three bands meet at the valence top, to within 5 meV."]}, "run_times": {"this_property": ["r²SCAN single point with band energies, 7 runs (24 atoms, 60 k-points): from 18 s (bands at 1 k-point) to 3.6 min (bands at 272 k-points) on 16 vCPUs, summing to 16 min.", "BoltzTraP2, band interpolation and Boltzmann transport (24 atoms, 17 bands, 796 irreducible k-points): 27 s on 4 vCPUs (AMD EPYC).", "Together these used 4.2 vCPU-hours."]}}